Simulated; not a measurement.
{"formula": "Hg3Ga4I4", "space_group": "C2/m", "property": "electric field gradients and quadrupole couplings", "method": {"name": "r²SCAN+rVV10", "program": "dft", "known_error": "These runs use's own PAW data, which differ from the ground state's."}, "notes": ["The gradients are for atoms at rest. Vzz is the tensor's principal value of largest size. A coupling is the size of eQVzz/h, for the isotope's tabulated quadrupole moment Q (Stone, IAEA, INDC(NDS)-0833, 2021). A site's number counts its element's sites in the structure's order.", "Spin–orbit coupling is left out, which can move the gradients at and beside Hg and I. In our tests it moved some heavy elements' by next to nothing, and Bi's in Bi₂Se₃ by over half."], "caution": "Some of these results are doubtful; see the notes after them.", "structure": {"cell": {"a": 25.687, "b": 6.286, "c": 4.489, "beta": 92.73}, "sites": [["Hg", "2a", 0, 0, 0], ["Hg", "4i", 0.4585, 0, 0.7537], ["Ga", "4i", 0.2046, 0, 0.212], ["Ga", "4i", 0.3865, 0, 0.2532], ["I", "4i", 0.1214, 0, 0.6803], ["I", "4i", 0.3033, 0, 0.7308]], "relaxed_in": "r²SCAN+rVV10", "starting_structure": "a calculated one from the Alexandria database"}, "values": {"sites": {"Hg1": {"Vzz_1e21_V_per_m2": -6.28, "asymmetry": 0.95, "Vzz_axis": "towards a neighbouring I", "isotope": "201Hg", "quadrupole_coupling_size_MHz": 58.8, "highest_NQR_line_MHz": 33.5}, "Hg2": {"Vzz_1e21_V_per_m2": -14.3, "asymmetry": 0.72, "Vzz_axis": "at 20° to its shortest bond (to Ga)", "isotope": "201Hg", "quadrupole_coupling_size_MHz": 134, "highest_NQR_line_MHz": 72.6}, "Ga1": {"Vzz_1e21_V_per_m2": 0.56, "asymmetry": 0.99, "isotope": "69Ga", "quadrupole_coupling_size_MHz": 2.31, "highest_NQR_line_MHz": 1.33}, "Ga2": {"Vzz_1e21_V_per_m2": 2.38, "asymmetry": 0.99, "isotope": "69Ga", "quadrupole_coupling_size_MHz": 9.83, "highest_NQR_line_MHz": 5.65}, "I1": {"Vzz_1e21_V_per_m2": 9.93, "asymmetry": 0.42, "isotope": "127I", "quadrupole_coupling_size_MHz": 165, "highest_NQR_line_MHz": 47.9}, "I2": {"Vzz_1e21_V_per_m2": 4.37, "asymmetry": 0.52, "isotope": "127I", "quadrupole_coupling_size_MHz": 72.7, "highest_NQR_line_MHz": 20.8}}}, "ground_state": {"method": "r²SCAN+rVV10", "program": "dft", "energy_above_hull_meV_per_atom": 122, "magnetic_order": "none"}, "notes_on_the_results": {"notes": ["At Ga1, Ga2, I1 and I2, a coarser mesh of k-points may change the gradient by up to a quarter, or by 0.04 × 10²¹ V/m² where it is small.", "We haven't compared a gradient at Hg1 and Hg2 with measurement, so the known error doesn't cover it.", "Where the asymmetry is near 1, Vzz's sign and axis say little.", "The remaining notes are on the crystal's structure and ground state.", "The crystal's relaxation moved far from the starting structure.", "The ground state's bands, in r²SCAN+rVV10, touch or overlap only slightly, and that functional can close a real gap."]}, "run_times": {"this_property": ["r²SCAN+rVV10 single point with electric field gradients (11 atoms, 528 k-points): 66 s on 16 vCPUs (Intel Xeon).", "r²SCAN+rVV10 single point with electric field gradients on a coarser k-mesh as a check (11 atoms, 240 k-points): 92 s on 4 vCPUs (Intel Xeon).", "Together these used 24 vCPU-minutes."]}}